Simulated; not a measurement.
{"formula": "Mo4Cr3", "space_group": "I4/mmm", "property": "relaxed structure and formation energy", "method": {"name": "r²SCAN", "program": "dft", "known_error": "On magnetic metals in our tests, it missed measured formation enthalpies by 0.08 eV per atom and volumes by 2% on average. Its competing phases and elements may have used any of our builds. Put on one zero, their energies agreed within 0.13 meV per atom in nine of ten, but about one magnetic run in fifty ended in another state."}, "notes": ["A learned potential took the relaxation's first steps, and DFT finished it. No distortion of lower symmetry was looked for, except any that an order of spins or orbitals brings, so the crystal may be unstable against one.", "The hull is built from a list of measured and predicted phases of these elements, in the same method. Most of those were relaxed by a learned potential and then loosely by DFT, which in a few left the potential's cell as it was.", "In our tests the cohesive energies of 22 transition metals missed by 0.4 eV per atom on average, and a compound carries its elements' errors in proportion.", "The states at the Fermi level are averaged over about 0.1 eV.", "A label such as Mo1 counts that element's sites, in the structure's order.", "The formation energy is relative to bcc Mo and antiferromagnetic bcc Cr.", "Our list of phases has no other structure of this formula, so none was compared.", "r²SCAN puts the magnetic metals Cr, Fe and Co too low in energy beside many of their compounds, so one that has been made can seem unstable, most of all where that element is among its competing phases. In our tests, the formation energies of CoSb, Co₂P, Zr₂Co, HfCo₂, FeGe, FeSi and Cr₃Si lay about 0.1 to 0.2 eV per atom above measured ones, but those of Pt's alloys with Cr or Fe (CrPt₃, FePt, FePt₃ and Fe₃Pt) lay about as far below.", "r²SCAN can give a metal moments that are too large, or that the real one lacks, and can choose the wrong order."], "values": {"formation_energy_eV_per_atom": 0.144, "energy_above_hull_meV_per_atom": 144, "cohesive_energy_eV_per_atom": 4.57, "band_gap_eV": 0.0, "states_at_fermi_level_per_eV_per_atom": 0.28, "unenhanced_sommerfeld_coefficient_mJ_per_K2_per_mol_of_atoms": 0.66, "density_g_per_cm3": 8.88, "volume_Å3_per_atom": 14.42, "magnetic_order": "antiferromagnetic", "kind_of_order_is_decided_in_this_method": true, "net_moment_μB_per_formula_unit": 0.0, "dimensions_of_bonding": 3, "is_polar": false, "nearest_neighbours_Å": {"Cr–Cr": 2.64, "Mo–Cr": 2.65}, "neighbours": {"Mo1": "6 Cr (4 at 2.65, 1 at 3.01 and 1 at 3.07 Å) and 8 Mo (4 at 2.67 and 4 at 3.08 Å)", "Mo2": "5 Cr (4 at 2.65 and 1 at 3.07 Å) and 9 Mo (4 at 2.67, 1 at 3.04 and 4 at 3.08 Å)", "Cr1": "10 Mo (8 at 2.65 and 2 at 3.07 Å) and 4 Cr at 3.08 Å", "Cr2": "8 Cr (4 at 2.64 and 4 at 3.08 Å) and 6 Mo (4 at 2.65, 1 at 3.01 and 1 at 3.07 Å)"}, "lowest_mixture_of_other_formulas": [{"formula": "Mo", "share_of_atoms": 0.571}, {"formula": "Cr", "share_of_atoms": 0.429}], "energy_above_that_mixture_meV_per_atom": 144}, "structure": {"cell": {"a": 3.076, "c": 21.339}, "sites": [["Mo", "4e", 0, 0, 0.1438], ["Mo", "4e", 0, 0, 0.4288], ["Cr", "2a", 0, 0, 0], ["Cr", "4e", 0, 0, 0.285]], "relaxed_in": "r²SCAN", "before_relaxation": {"source": "a calculated one from the Alexandria database", "space_group": "I4/mmm", "cell": {"a": 3.049, "c": 21.32}, "sites": [["Mo", "4e", 0, 0, 0.1477], ["Mo", "4e", 0, 0, 0.4296], ["Cr", "2a", 0, 0, 0], ["Cr", "4e", 0, 0, 0.2834]]}}, "notes_on_the_results": {"notes": ["Its electrons could fill whole bands, but these overlap the next by at least 0.92 eV."]}, "run_times": {"relaxation_and_ground_state": ["The learned potential PET-OMat, first guess at the structure, which DFT may not use (7 atoms): 12 s on 4 vCPUs (AMD EPYC).", "r²SCAN single point, 23 runs: from 4 s (7 atoms, 400 k-points, light settings) to 2.4 min (14 atoms, 512 k-points, spin-polarised) on 4 vCPUs, summing to 7.9 min.", "r²SCAN single point, 3 runs (14 atoms, spin-polarised, light settings): from 16 s (196 k-points) to 31 s (200 k-points) on 16 vCPUs, summing to 63 s.", "r²SCAN relaxation, 4 runs: from 17 s (7 atoms, 400 k-points, 6 steps) to 82 s (14 atoms, 162 k-points, spin-polarised, 7 steps) on 4 vCPUs, summing to 2.8 min.", "r²SCAN relaxation (7 atoms, 400 k-points, spin-polarised, 6 steps): 9 s on 16 vCPUs (AMD EPYC).", "r²SCAN single point, 5 runs (spin-polarised, light settings): from 33 s (14 atoms, 162 k-points) to 7.7 min (7 atoms, 288 k-points) on 4 vCPUs, summing to 18 min.", "r²SCAN single point with band energies (14 atoms, 512 k-points, bands at 126 k-points, spin-polarised): 2.0 min on 4 vCPUs (AMD EPYC 7R43).", "Together these used 2.4 vCPU-hours."]}}